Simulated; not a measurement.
{"formula": "BaCaGe", "space_group": "Pnma", "property": "band gap under pressure", "method": {"name": "r²SCAN, from cells of slightly less and more volume with the shape and atoms relaxed, at 0 K", "program": "dft", "known_error": "In our tests of r²SCAN on nine mostly stiff crystals without moments, the gap's dE/d ln V was on average 1.0 eV from the measured one and its dE/dP 7 meV per GPa, though a soft crystal's error per GPa can be many times that."}, "caution": "The crystal's structure or ground state is in some doubt; see the notes after the results.", "structure": {"cell": {"a": 8.599, "b": 5.093, "c": 9.133}, "sites": [["Ba", "4c", 0.0276, 0.25, 0.1766], ["Ca", "4c", 0.1417, 0.25, 0.5759], ["Ge", "4c", 0.2825, 0.25, 0.8931]], "relaxed_in": "r²SCAN", "starting_structure": "a calculated one from the Materials Project"}, "values": {"gap_slope_with_pressure_meV_per_GPa": -45.1, "gap_slope_with_log_volume_eV": 1.46, "least_direct_gap_slope_with_log_volume_eV": 1.46, "hydrostatic_bulk_modulus_GPa": 32.3}, "ground_state": {"method": "r²SCAN", "program": "dft", "energy_above_hull_meV_per_atom": 0, "band_gap_eV": 0.47, "magnetic_order": "none"}, "notes_on_the_results": {"notes": ["With 2% less and more volume (steps of 0.02 in ln V), and the shape and atoms relaxed, the pressure changes by +0.67 and −0.62 GPa, which is a bulk modulus of 32.3 GPa. Each 1% of volume changes a by 0.32%, b by 0.30% and c by 0.38%.", "The r²SCAN gap changes by −30 meV when squeezed and by +28 meV when stretched, so dE/d ln V is 1.46 eV and dE/dP is −45.1 meV per GPa.", "The gap stays direct, so the least direct gap has nearly the same slope.", "The remaining notes are on the crystal's structure and ground state.", "In r²SCAN, a gap as narrow as this crystal's is often half the real one, or less."]}, "run_times": {"this_property": ["r²SCAN relaxation in a fixed cell, 8 runs (12 atoms, 90 k-points): from 8 s to 32 s (both of those: 1 step) on 16 vCPUs (AMD EPYC), summing to 2.0 min.", "r²SCAN single point with band energies, 3 runs (12 atoms, bands at 46 k-points): from 9 s (54 k-points) to 11 s (60 k-points) on 16 vCPUs (AMD EPYC), summing to 31 s.", "Together these used 41 vCPU-minutes."]}}